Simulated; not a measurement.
{"formula": "Ba4CaCu2O6(CO3)", "space_group": "Amm2", "property": "spin–orbit splittings at the band edges", "method": {"name": "r²SCAN with spin–orbit coupling", "program": "dft", "known_error": "In our tests on 11 semiconductors with no atom heavier than tellurium, r²SCAN's split-off energies were typically 5% under the measured ones (in Carrier and Wei, arXiv:cond-mat/0403409), while its gaps are usually too narrow, and its spin splittings have had only one test against measurement (Sakano et al., arXiv:1205.3005)."}, "notes": ["The bands, and so the gap, were made self-consistent with spin–orbit coupling, with no atom moved.", "Coordinates of k are in the reciprocal axes of the conventional cell."], "caution": "Some of these results are doubtful; see the notes after them.", "structure": {"cell": {"a": 8.188, "b": 8.032, "c": 8.271}, "sites": [["Ba", "8f", 0.2333, 0.2479, 0], ["Ca", "2a", 0, 0, 0.254], ["Cu", "2a", 0, 0, 0.7512], ["Cu", "2b", 0.5, 0, 0.2672], ["C", "2b", 0.5, 0, 0.7776], ["O", "2a", 0, 0, 0.5295], ["O", "2a", 0, 0, 0.9748], ["O", "2b", 0.5, 0, 0.9342], ["O", "4c", 0.2812, 0, 0.2641], ["O", "4c", 0.3624, 0, 0.702], ["O", "4d", 0, 0.2253, 0.7513]], "relaxed_in": "r²SCAN", "starting_structure": "a calculated one from the Materials Project"}, "values": {"r²SCAN_gap_without_the_coupling_eV": 0.57, "r²SCAN_gap_with_the_coupling_eV": 0.55, "valence_top_at": "near k = (0.5, 0.06, 0)", "conduction_bottom_at": "zone-boundary point k = (0.5, 0, 1)", "valence_spin_splitting_meV": 5, "valence_spin_splitting_coefficient_α_eV_Å": 0.06, "conduction_spin_splitting_meV": 0, "conduction_spin_splitting_coefficient_α_eV_Å": "under 0.05"}, "ground_state": {"method": "r²SCAN", "program": "dft", "energy_above_hull_meV_per_atom": 0, "magnetic_order": "none"}, "notes_on_the_results": {"notes": ["r²SCAN's gap with the coupling, 0.55 eV, is well under HSE06's with spin–orbit coupling, 2.09, which can make the spin splittings many times too large.", "Without the coupling, neither edge is a threefold level that lies clear of the other bands, so no split-off energy is given.", "Spins at the valence edge: the band's two branches lie 5.3 meV apart. The edge lies 0.043 Å⁻¹ from the zone-boundary point k = (0.5, 0, 0), where time reversal makes them meet, and under 1 meV higher than the band there. Near that point they part by 2αk, with a linear coefficient α of 0.06 eV Å along [0 1 0] and next to nothing across it. The spins keep mostly to one axis, along [1 0 0]. Their component along it makes up 100% of their squared length, with each direction of k weighted by its splitting squared. Rashba's pattern makes up 48% of the spins' squared length, with the same weights.", "Spins at the conduction edge: the band's two branches lie within 1 meV of each other. Near the zone-boundary point k = (0.5, 0, 1) they have no splitting that is linear in k, or one with a coefficient under 0.05 eV Å.", "The remaining notes are on the crystal's structure and ground state.", "At its size, the gap in r²SCAN is typically 20 to 40% too narrow, by our tests, and can be under half the real one."]}, "run_times": {"this_property": ["r²SCAN+SOC single point with band energies (17 atoms, 72 k-points, with a search for the band edges over many further k-points): 88 s on 16 vCPUs (AMD EPYC)."]}}